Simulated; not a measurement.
{"formula": "PdF4", "space_group": "Cmce", "property": "Bader charges", "method": {"name": "r²SCAN+rVV10, with Bader's analysis of the density", "program": "our DFT code", "known_error": "In our tests on over 100 crystals, our DFT code's and VASP's mean charges of an element differed by 0.01 e in the median, and by about 0.3 e at most, in perchlorates, where our DFT code's match a calculation with all the electrons."}, "notes": ["A Bader charge is not an oxidation state: in a salt it's usually smaller, and in an alloy it also counts how the atoms share the space.", "Our own script averages the atoms' charges, and gives any maximum of the density on a bond between two like atoms of a non-metal or metalloid to those atoms.", "Electrons between the atoms, as in an electride, count as an atom's unless the density has a maximum there."], "caution": "The crystal's structure or ground state is in some doubt; see the notes after the results.", "structure": {"cell": {"a": 5.391, "b": 9.394, "c": 4.593}, "sites": [["Pd", "4a", 0, 0, 0], ["F", "8e", 0.25, 0.0894, 0.25], ["F", "8f", 0, 0.1579, 0.7482]], "relaxed_in": "r²SCAN+rVV10", "starting_structure": "a calculated one from the Alexandria database"}, "values": {"mean_charges_e": {"Pd": 1.9, "F": -0.47}, "mean_basin_volumes_Å3": {"Pd": 10.4, "F": 11.9}}, "ground_state": {"method": "r²SCAN+rVV10", "program": "our DFT code", "energy_above_hull_meV_per_atom": 77, "magnetic_order": "none"}, "notes_on_the_results": {"notes": ["The remaining notes are on the crystal's structure and ground state.", "The crystal's relaxation began in space group P2_1/c with 10 atoms in the primitive cell, and ended within 0.03 Å of the higher symmetry of space group Cmce.", "The crystal lies 77 meV per atom above another structure of this formula, one from the Materials Project in space group I4_1md.", "In our runs, under 1% of the halogen-rich crystals that began from a measured structure were metals without moments. So the real crystal may distort, split its valences or take moments, and have a gap, though HSE06 seldom opened one in such a metal's own structure."]}, "run_times": {"this_property": ["Our DFT code, r²SCAN+rVV10 single point with Bader charges (10 atoms, 810 k-points): 12 s on 16 vCPUs (Intel Xeon)."]}}